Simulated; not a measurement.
{"formula": "Cs2KAm2Si4O14", "space_group": "Cmmm", "property": "orbital make-up of the electronic states", "method": {"name": "r²SCAN, with Löwdin's projections of the states", "program": "our DFT code", "known_error": "In our tests on 61 crystals, our DFT code and VASP agreed within 0.05 eV on a centre and 1 point on a share nine times in ten, but another choice of orbitals often changes a share by 10 to 60% of itself, and typically moves a centre by 0.1 eV, or by 0.3 for an early metal's d and 0.7 for a metal's p."}, "notes": ["Our DFT code projects the states on free atoms' orbitals, made orthogonal by Löwdin's method, and our own script averages over energy, so counts and shares are approximate.", "A shell's centre is the mean energy of the middle 80% of its filled states, over all its element's atoms, and its marks are the means around their 10% and 90% points. Its count includes its share of the bonds, so a formally empty shell has one too.", "What a shell has below the lowest energy that is counted, as in the 2s bands of N, O and F, is left out, so its count can be short.", "Energies are from the Fermi level, and states are counted down to −12 eV, or −17 for Cs 5p and K 3p. A shell may have gaps between its marks, so its centre is a mean and needn't be a level. Weight in a distant band can pull a mark far out, and the centre too.", "In reality the 5f states of Am are much changed by spin–orbit coupling and by correlation, which are left out, so their figures are only a rough guide.", "Densities of states are of both spins, and are converged to about 5%, except beside narrow peaks and in dips. Those at the Fermi level are averaged over about 0.1 eV, so beside a steep edge they take in its tail.", "The empty d shells of Cs and K aren't projected on, though those of Ca, Sr and Ba are. So the other atoms' figures take in part of that weight, and can read up to about a fifth higher than they would beside one of those three.", "The rest of the states lies in shells that aren't named, such as most elements' outer s, or in no orbital, as between the atoms. Most metals' empty p shells aren't projected on, so their neighbours' counts and shares take in part of that weight.", "The d shell of Am is wide enough to take in part of the neighbours' states, so its weight in the filled states and at the Fermi level can be too high.", "These states are calculated without spin–orbit coupling, which would split Cs 5p.", "The remaining notes are on the crystal's structure and ground state.", "Nearly all the compounds of Am from which the hull is built are copies of like elements' compounds, so a missing competing phase is likelier than usual.", "A partly filled 5f shell has several states in r²SCAN, and a calculation can end in one that is up to 0.1 eV per atom above the lowest, with another gap and another ranking of the magnetic orders. In our tests against measurement, r²SCAN bound trivalent americium too weakly, by about 0.8 eV for each Am atom, and tetravalent by 0.4. So it can make americium divalent where it really isn't.", "r²SCAN can give a metal moments that are too large, or that the real one lacks, and can choose the wrong order."], "caution": "The crystal's structure or ground state is in some doubt; see the notes after the results.", "structure": {"cell": {"a": 8.411, "b": 11.658, "c": 7.544}, "sites": [["Cs", "4i", 0, 0.2804, 0], ["K", "2c", 0.5, 0, 0.5], ["Am", "4f", 0.25, 0.25, 0.5], ["Si", "8o", 0.1926, 0, 0.2084], ["O", "4g", 0.2491, 0, 0], ["O", "4j", 0, 0.2474, 0.5], ["O", "4k", 0, 0, 0.2103], ["O", "16r", 0.2356, 0.3849, 0.2948]], "relaxed_in": "r²SCAN", "starting_structure": "a guess, made by putting other elements into another crystal's structure, with its cell estimated from like compounds, by learned potentials and a fit to DFT's volumes"}, "values": {"filled_shells": {"Cs 5p": {"electrons_per_atom": 5.9, "centre_eV": -7.78, "lower_mark_eV": -8.0, "upper_mark_eV": -7.0}, "K 3p": {"electrons_per_atom": 5.9, "centre_eV": -12.4, "lower_mark_eV": -12.4, "upper_mark_eV": -12.4}, "Am 6d": {"electrons_per_atom": 1.4, "centre_eV": -4.09, "lower_mark_eV": -6.3, "upper_mark_eV": -2.7}, "Am 5f": {"electrons_per_atom": 5.8, "centre_eV": -1.91, "lower_mark_eV": -3.8, "upper_mark_eV": -0.8}, "Si 3p": {"electrons_per_atom": 0.9, "centre_eV": -5.7, "lower_mark_eV": -8.6, "upper_mark_eV": -3.1}, "O 2p": {"electrons_per_atom": 5.0, "centre_eV": -3.64, "lower_mark_eV": -6.9, "upper_mark_eV": -1.9}}, "states_at_the_fermi_level_per_eV_per_atom": 0.034, "mean_states_per_eV_per_atom_in_ranges_from_the_fermi_level": {"−1.5 to 0 eV": 0.25, "−0.3 to 0 eV": 0.021, "0 to 0.3 eV": 0.098, "0 to 1.5 eV": 0.13}, "shares_at_the_fermi_level_percent": {"Am 5f": 71, "O 2p": 21, "Am 6d": 1, "the rest": 7}, "states_at_the_fermi_level_per_eV_per_atom_of_its_element": {"Am 6d": 0.004, "Am 5f": 0.28, "Si 3p": 0.001, "O 2p": 0.012}}, "ground_state": {"method": "r²SCAN", "program": "our DFT code", "energy_above_hull_meV_per_atom": 2, "magnetic_order": "ferromagnetic", "kind_of_order_is_decided_in_this_method": false}, "notes_on_the_results": {"notes": ["Within 1.5 eV of the Fermi level the density of states, per eV and atom and averaged over about 0.1 eV, is highest (0.64) at −1.20 eV. Within 1.5 eV of the Fermi level it is lowest (0.018) at +1.30 eV.", "The remaining notes are on the crystal's structure and ground state.", "The ground state's moments on americium are the spins alone, without the orbital moments that spin–orbit coupling brings. The real moments on americium, and their order, may be quite different, or they may vanish.", "The magnetic order is undecided, since the lowest states are too close to rank with confidence.", "r²SCAN puts the filled 5f levels of americium too high and the empty ones too low, which can close a gap, and then makes its magnetic order unreliable. Such salts are usually insulators, so the real crystal may well have a gap.", "Spin–orbit coupling takes the ground state's density of states at the Fermi level from 0.03 to 0.00 per eV per atom."]}, "run_times": {"this_property": ["Our DFT code, r²SCAN single point with density of states (23 atoms, 5×5×5 k-mesh, 900-point k-mesh for the density of states, spin-polarised): 3.3 min on 16 vCPUs (Intel Xeon)."]}}